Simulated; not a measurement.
{"formula": "BaBiRuO6", "space_group": "P312", "property": "lattice thermal conductivity", "of": {"temperature_K": 300}, "method": {"name": "the phonons' Boltzmann equation with three-phonon, four-phonon and isotope scattering but none by spins, and wave-like tunnelling between branches, on forces from r²SCAN", "program": "The DFT code, phono3py 4.13 and FourPhonon 1.3, with our own scripts for the force constants", "known_error": "In our test of r²SCAN near 300 K on 44 crystals that are bonded in three dimensions, it lay typically 13% above single crystals' measured values and 50% above polycrystals', and one in ten was off by a factor of 2. None of those was a metal or a magnet, or held hydrogen."}, "notes": ["The crystal is taken as perfectly ordered, and any mixing of its elements on one kind of site, as in a solid solution, would usually lower the conductivity, and greatly if their masses differ widely.", "The conductivity is a mean over directions, for the perfect lattice as it is at 0 K, whether or not that survives to this temperature.", "The force constants were fitted to the forces in 40 randomly displaced supercells, with Born charges found by perturbation theory with PBEsol+U, on the crystal as relaxed in that, with a U of 3.5 eV on Ru.", "The strongest bonds set the cubic forces' share, which says little of a loosely held atom.", "The carriers' medians are weighted by the heat that each mode carries, and that of the free path needn't be the product of the other two. These medians follow whichever modes still carry the heat, so more scattering can raise them.", "Branches are counted from the lowest at each wavevector.", "The phonons' mesh has 1,089 wavevectors, and a listed mode's share of the heat is that of all its equivalent wavevectors together. The modes nearest Γ also stand for the longer waves that the mesh misses, so their shares, and those of the lowest frequencies, depend on the mesh.", "Tunnelling between branches is in the conductivity, and is left out of the shares of the heat and of the medians.", "The heat capacity and the diffusivity too are the vibrations' alone.", "Wavevectors q are in the reciprocal axes of the conventional cell.", "The vibrations are calculated without spin–orbit coupling, which can shift them with such heavy atoms.", "The remaining notes are on the crystal's structure and ground state.", "The magnetic orders were compared without spin–orbit coupling, which is strong on Ru, and can change which is lowest.", "r²SCAN can choose the wrong magnetic order, or give one to a crystal that really has none."], "caution": "Some of these results are doubtful; see the notes after them.", "values": {"conductivity_W_per_m_K": 3.7, "conductivity_by_axis_W_per_m_K": {"a": 4.2, "b": 4.2, "c": 2.8}, "isotopically_pure_conductivity_W_per_m_K": 3.7, "conductivity_in_100_nm_grains_W_per_m_K": 2.8, "conductivity_by_axis_within_one_100_nm_grain_W_per_m_K": {"a": 3.2, "b": 3.2, "c": 2.0}, "frequency_below_which_heat_is_carried_in_100_nm_grains_cm-1": {"50%": 56, "90%": 179}, "percent_of_heat_by_the_lowest_three_branches_in_100_nm_grains": 72, "lattice_thermal_diffusivity_mm2_per_s": 1.8, "isochoric_heat_capacity_MJ_per_m3_K": 2.02, "heat_carriers": {"median_free_path_nm": 21, "median_speed_km_per_s": 2.1, "median_lifetime_ps": 11, "percent_of_heat_capacity_that_carries_half_the_heat": 2.1}, "frequency_below_which_heat_is_carried_cm-1": {"50%": 51, "90%": 138}, "percent_of_heat_by_frequency_cm-1": {"0 to 25": 12, "25 to 50": 36, "50 to 75": 29, "75 to 100": 7, "100 to 125": 4, "125 to 150": 4, "150 to 175": 0, "175 to 200": 1, "200 to 225": 1, "225 to 250": 2, "over 250": 4}, "percent_of_heat_by_branch": {"1": 25, "2": 27, "3": 27, "4": 4, "5": 2, "6": 1, "7 to 27": 15}, "modes_that_carry_the_most_heat": [{"branch": 3, "at": "q = (1/11, 0, 0)", "equivalent_wavevectors": 6, "frequency_cm-1": 34, "speed_km_per_s": 5.2, "lifetime_ps": 26, "percent_of_heat": 5.3}, {"branch": 2, "at": "q = (1/11, 0, 1/9)", "equivalent_wavevectors": 12, "frequency_cm-1": 22, "speed_km_per_s": 2.3, "lifetime_ps": 53, "percent_of_heat": 3.9}, {"branch": 3, "at": "q = (1/11, 0, 1/9)", "equivalent_wavevectors": 12, "frequency_cm-1": 41, "speed_km_per_s": 4.6, "lifetime_ps": 14, "percent_of_heat": 3.9}, {"branch": 1, "at": "q = (1/11, 0, 1/9)", "equivalent_wavevectors": 12, "frequency_cm-1": 20, "speed_km_per_s": 2.7, "lifetime_ps": 27, "percent_of_heat": 2.7}, {"branch": 3, "at": "q = (0, 0, 1/9)", "equivalent_wavevectors": 2, "frequency_cm-1": 25, "speed_km_per_s": 3.7, "lifetime_ps": 56, "percent_of_heat": 2.2}, {"branch": 3, "at": "q = (1/11, 1/11, 0)", "equivalent_wavevectors": 6, "frequency_cm-1": 57, "speed_km_per_s": 4.6, "lifetime_ps": 16, "percent_of_heat": 2.0}, {"branch": 3, "at": "q = (2/11, 0, 1/9)", "equivalent_wavevectors": 12, "frequency_cm-1": 67, "speed_km_per_s": 3.9, "lifetime_ps": 9.4, "percent_of_heat": 1.5}, {"branch": 3, "at": "q = (1/11, 1/11, 1/9)", "equivalent_wavevectors": 6, "frequency_cm-1": 64, "speed_km_per_s": 4.5, "lifetime_ps": 11, "percent_of_heat": 1.2}], "heat_capacity_weighted_anharmonic_linewidth_percent_of_frequency": 1.4, "cubic_forces_at_classical_thermal_displacements_percent_of_harmonic": 15, "four_phonon_percent_of_heat_carrying_phonons_scattering": 7, "tunnelling_percent_of_conductivity": 4}, "structure": {"cell": {"a": 5.432, "c": 5.736}, "sites": [["Ba", "1a", 0, 0, 0], ["Bi", "1d", "1/3", "2/3", 0.5], ["Ru", "1f", "2/3", "1/3", 0.5], ["O", "6l", 0.3918, 0.0242, 0.6959]], "relaxed_in": "r²SCAN", "starting_structure": "a calculated one from the Alexandria database"}, "ground_state": {"method": "r²SCAN", "program": "dft", "energy_above_hull_meV_per_atom": 12, "magnetic_order": "antiferromagnetic"}, "notes_on_the_results": {"notes": ["The forces are those of the antiferromagnetic state that was calculated, at 0 K. Its spins then have less symmetry than the crystal, so the fit averages the force constants over their domains, and misses the harmonic forces by 1.1%. Heat that the spins carry is left out, and so is their scattering of phonons. That scattering would lower the lattice's part, above all where the spins are disordered. In our test at 300 K, MnF₂, MnO and MnTe, and NiO and Fe₂O₃ with a U, came out at 0.7 to 1.4 times their measured conductivities, but Cr₂O₃ at 3.4 times.", "The conductivity would be 8% higher without four-phonon scattering, and 1% higher in the relaxation-time approximation.", "Our own correction for the longest sound waves, which phono3py's mesh samples poorly, gives 9% of the conductivity.", "The grains' walls are taken to scatter every phonon. The conductivity in grains includes 0.14 W/(m K) of tunnelling, which was calculated again with the walls' scattering added to the modes' widths. The values by axis within one grain include tunnelling.", "Tunnelling isn't calculated again for the mean values without four-phonon scattering and with one isotope of each element, but is held at 0.14 W/(m K).", "By the fitted force constants, the lowest optical mode at Γ is 90 cm⁻¹, moving the atoms mostly perpendicular to c, with 75% of its kinetic energy on Ba and 14% on Bi; and the lowest mode of the waves that double the cell, at L, is 29 cm⁻¹, moving the atoms mostly perpendicular to c, with 42% of its kinetic energy on Ba, 30% on Bi, 17% on O and 11% on Ru. Under 40 cm⁻¹ the fit can be off by tens of cm⁻¹, and can hide a weak instability. A mode can be low because its atoms are heavy, so these shares needn't show which atom is held most loosely.", "A separate calculation of its harmonic spectrum, by frozen waves, found no imaginary mode at its own wavevectors.", "The remaining notes are on the crystal's structure and ground state.", "A non-collinear magnetic order, of which none was calculated, is likely to be lower.", "In its magnetic order, a distortion shifts atoms by up to 0.01 Å, which is averaged out in the structure that is given.", "Without a U, the gap in r²SCAN of a compound with moments on an open d shell can be several times too narrow."]}, "run_times": {"this_property": ["Drawing of randomly displaced supercells: 2 s on 4 vCPUs (AMD EPYC).", "r²SCAN single point, 44 runs (spin-polarised): from 36 s (108 atoms, 4 k-points) to 6.3 min (180 atoms, 12 k-points) on 16 vCPUs (AMD EPYC), summing to 66 min.", "PBEsol+U single point (36 atoms, 18 k-points, spin-polarised): 47 s on 4 vCPUs (AMD EPYC).", "PBEsol+U single point (36 atoms, 75 k-points, spin-polarised): 36 s on 16 vCPUs (AMD EPYC).", "PBEsol+U relaxation (36 atoms, 18 k-points, spin-polarised, 5 steps): 22 s on 16 vCPUs (AMD EPYC).", "PBEsol+U single point with band energies, 2 runs (36 atoms, 75 k-points, spin-polarised): 97 s (bands at 47 k-points) and 2.2 min (bands at 107 k-points) on 16 vCPUs (AMD EPYC).", "PBEsol+U DFPT permittivity and Born charges with their ground state (36 atoms, 45 k-points, further k-points of its own for the field's response, spin-polarised): 8.7 min on 16 vCPUs (AMD EPYC).", "phono3py and FourPhonon, phonon Boltzmann transport with three-phonon scattering and randomly sampled four-phonon processes, after a fit of force constants to given forces (9 atoms, 1,089 three-phonon q-points): 6.0 min on 16 vCPUs (AMD EPYC).", "Together these used 23 vCPU-hours."]}}